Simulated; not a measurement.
{"formula": "Mn12Fe17", "space_group": "I-43m", "property": "magnetic moments under pressure", "method": {"name": "r²SCAN, from cells of slightly less and more volume with the shape and atoms relaxed, at 0 K", "program": "dft", "known_error": "In our tests of r²SCAN on three strongly magnetic metals, the net moment's fall with pressure was within 12% of the measured one in two of them, but three times too small in YFe₂, and in 29 crystals whose d ln m/d ln V was 1 or more, another meta-GGA found no magnetic order in half, and typically differed by a factor of two in the rest."}, "notes": ["r²SCAN can give V, Cr or Mn moments that are too large, or that the real metal lacks, and may then make it far too soft. In one test, on ten metals in which a third or more of the atoms were of those elements and had at least 1 μB, three bulk moduli were 24 to 43% below the measured ones, and the rest within 18%.", "The remaining notes are on the crystal's structure and ground state.", "r²SCAN puts the magnetic metals Cr, Fe and Co too low in energy beside many of their compounds, so one that has been made can seem unstable, most of all where that element is among its competing phases.", "r²SCAN can give a metal moments that are too large, or that the real one lacks, and can choose the wrong order.", "r²SCAN's large moments on Mn made several metals' volumes over 5% too large in our tests."], "caution": "Some of these results are doubtful; see the notes after them.", "structure": {"cell": {"a": 8.954}, "sites": [["Mn", "24g", 0.0904, 0.0904, 0.2796], ["Fe", "2a", 0, 0, 0], ["Fe", "8c", 0.3154, 0.3154, 0.3154], ["Fe", "24g", 0.1392, 0.1392, 0.5396]], "relaxed_in": "r²SCAN", "starting_structure": "a calculated one from the Alexandria database"}, "values": {"log_moment_slope_with_log_volume": 1.03, "hydrostatic_bulk_modulus_GPa": 114}, "ground_state": {"method": "r²SCAN", "program": "dft", "energy_above_hull_meV_per_atom": 180, "magnetic_order": "ferrimagnetic"}, "notes_on_the_results": {"notes": ["Those differ slightly, which adds to the error of any difference between the runs, and can by itself fail a check.", "With 2% less and more volume (steps of 0.02 in ln V), and the shape and atoms relaxed, in the same magnetic order, the pressure changes by +2.39 and −2.18 GPa, which is a bulk modulus of 114 GPa.", "The integral of the spin density's size, which is 3.00 μB per atom, changes by −2.10% when squeezed and by +2.03% when stretched, so d ln m/d ln V is 1.03. The net moment changes by −0.438 and +0.313 μB per formula unit.", "The remaining notes are on the crystal's structure and ground state.", "A non-collinear magnetic order, of which none was calculated, is likely to be lower.", "In its magnetic order, a distortion strains the crystal by up to 0.5% and shifts atoms by up to 0.10 Å, which is averaged out in the structure that is given."]}, "run_times": {"this_property": ["r²SCAN relaxation in a fixed cell, 8 runs (29 atoms, 294 k-points, spin-polarised): from 8.1 min (5 steps) to 30 min (6 steps) on 16 vCPUs, summing to 2.4 h.", "r²SCAN relaxation in a fixed cell (29 atoms, 294 k-points, spin-polarised, 3 steps): 78 min on 16 vCPUs (AMD EPYC).", "Together these used 59 vCPU-hours."]}}